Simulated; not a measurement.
{"formula": "VMnSi", "space_group": "P-62m", "property": "magnetic ground state among collinear orders", "method": {"name": "r²SCAN", "program": "dft", "known_error": "On metals of V to Ni other than oxides and halides in our tests, it told rightly whether a magnet has a net moment or is an antiferromagnet in 82 of 96, made strong magnets' net moments 14% too large on average, and gave moments to 13 of 22 that have no magnetic order. Its competing phases and elements may have used any of our builds. Put on one zero, their energies agreed within 0.13 meV per atom in nine of ten, but about one magnetic run in fifty ended in another state."}, "notes": ["The moments are spins alone, and a site's is that within a sphere whose radius is about 0.4 of its atom's shortest bond.", "A label such as Si1 counts that element's sites, in the structure's order.", "Plain r²SCAN's moments in the antiferromagnetic metals that we tested were about right where the measured ones are large, but 1 to 2 μB too high where those are about 2 μB or less. Plain r²SCAN also gives moments, small or large, to many metals that have no magnetic order."], "caution": "Some of these results are doubtful; see the notes after them.", "structure": {"cell": {"a": 6.351, "c": 3.284}, "sites": [["V", "3f", 0.4073, 0, 0], ["Mn", "3g", 0.7423, 0, 0.5], ["Si", "1a", 0, 0, 0], ["Si", "2d", "1/3", "2/3", 0.5]], "relaxed_in": "r²SCAN", "starting_structure": "a calculated one from the Alexandria database"}, "values": {"magnetic_order": "antiferromagnetic", "kind_of_order_is_decided_in_this_method": true, "net_moment_μB_per_formula_unit": 0.0, "site_moments_μB": {"V": [0.51, -0.51, 0.29, -0.29], "Mn": [2.53, -2.53], "Si1": [0.05, -0.05]}, "list_of_orders": [{"order": "the ground state's order (spins opposed in 2/3 of the Mn–Mn pairs at 2.86 Å, none at 3.27 Å, 2/3 at 4.15 Å and 2/3 at 6.37 Å)", "energy_meV_per_magnetic_atom": -80}, {"order": "spins opposed in 2/3 of the Mn–Mn pairs at 2.86 Å, none at 3.27 Å, 2/3 at 4.15 Å and none at 6.37 Å", "energy_meV_per_magnetic_atom": -70}, {"order": "spins opposed in none of the Mn–Mn pairs at 2.86 Å, all at 3.27 Å, none at 4.15 Å and none at 6.37 Å", "energy_meV_per_magnetic_atom": -47}, {"order": "spins opposed in none of the Mn–Mn pairs at 2.86 Å, none at 3.27 Å, 2/3 at 4.15 Å and 2/3 at 6.37 Å", "energy_meV_per_magnetic_atom": -44}, {"order": "parallel spins on Mn with V opposed", "energy_meV_per_magnetic_atom": 0}]}, "ground_state": {"method": "r²SCAN", "program": "dft", "energy_above_hull_meV_per_atom": 41}, "notes_on_the_results": {"notes": ["By their coarse meshes of k-points, the list's energies can be several meV off.", "Spins are opposed in all of the Mn–V pairs at 2.69 Å and in half at 2.80 Å.", "This is the lowest state found from 32 collinear starts. The list's distances and energies, per magnetic atom, are from rougher runs with fewer k-points, on one structure close to the final one. With the two compared states relaxed and with the full k-points, this state lies 79 meV per magnetic atom below the state that parallel spins led to. Some spins of a parallel start turned over by themselves, so there is no relaxed parallel state to compare with. The list leaves out further states, from −34 up. The atoms that count as magnetic here are 2/3 of the V and all of the Mn.", "By our own fit to the orders' energies, the couplings compete. So a non-collinear order, which this search leaves out, may be lower.", "In its magnetic order, a distortion strains the crystal by up to 0.2% and shifts atoms by up to 0.02 Å, which is averaged out in the structure that is given."]}}